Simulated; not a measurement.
{"formula": "Ti6AuZn", "space_group": "Pm-3", "property": "orbital make-up of the electronic states", "method": {"name": "r²SCAN, with Löwdin's projections of the states", "program": "our DFT code", "known_error": "In our tests on 61 crystals, our DFT code and VASP agreed within 0.05 eV on a centre and 1 point on a share nine times in ten, but another choice of orbitals often changes a share by 10 to 60% of itself, and typically moves a centre by 0.1 eV, or by 0.3 for an early metal's d and 0.7 for a metal's p."}, "notes": ["Our DFT code projects the states on free atoms' orbitals, made orthogonal by Löwdin's method, and our own script averages over energy, so counts and shares are approximate.", "A shell's centre is the mean energy of the middle 80% of its filled states, over all its element's atoms, and its marks are the means around their 10% and 90% points. Its count includes its share of the bonds, so a formally empty shell has one too.", "In our tests against measurement (in arXiv:1505.05245 and arXiv:2007.11150), r²SCAN put the d states of Zn and Cd 1.6 to 3.2 eV too high.", "Energies are from the Fermi level, and states are counted down to −12 eV, or −17 for Ti 3d and Zn 3d. A shell may have gaps between its marks, so its centre is a mean and needn't be a level. Weight in a distant band can pull a mark far out, and the centre too.", "Densities of states are of both spins, and are converged to about 5%, except beside narrow peaks and in dips. Those at the Fermi level are averaged over about 0.1 eV, so beside a steep edge they take in its tail.", "The rest of the states lies in shells that aren't named, such as most elements' outer s, or in no orbital, as between the atoms. Most metals' empty p shells aren't projected on, so their neighbours' counts and shares take in part of that weight.", "These states are calculated without spin–orbit coupling, which would split Au 5d."], "caution": "The crystal's structure or ground state is in some doubt; see the notes after the results.", "values": {"filled_shells": {"Ti 3d": {"electrons_per_atom": 3.0, "centre_eV": -1.11, "lower_mark_eV": -3.7, "upper_mark_eV": -0.2}, "Au 5d": {"electrons_per_atom": 9.4, "centre_eV": -5.59, "lower_mark_eV": -5.8, "upper_mark_eV": -4.9}, "Zn 3d": {"electrons_per_atom": 9.9, "centre_eV": -7.07, "lower_mark_eV": -7.1, "upper_mark_eV": -7.0}}, "states_at_the_fermi_level_per_eV_per_atom": 1.07, "mean_states_per_eV_per_atom_in_ranges_from_the_fermi_level": {"−1.5 to 0 eV": 1.31, "−0.3 to 0 eV": 1.11, "0 to 0.3 eV": 0.8, "0 to 1.5 eV": 1.07}, "shares_at_the_fermi_level_percent": {"Ti 3d": 87, "Au 5d": 1, "the rest": 11}, "states_at_the_fermi_level_per_eV_per_atom_of_its_element": {"Ti 3d": 1.24, "Au 5d": 0.12, "Zn 3d": 0.038}}, "structure": {"cell": {"a": 5.07}, "sites": [["Ti", "6f", 0.2502, 0, 0.5], ["Au", "1a", 0, 0, 0], ["Zn", "1b", 0.5, 0.5, 0.5]], "relaxed_in": "r²SCAN", "starting_structure": "a calculated one from the Open Quantum Materials Database"}, "ground_state": {"method": "r²SCAN", "program": "our DFT code", "energy_above_hull_meV_per_atom": 10, "magnetic_order": "antiferromagnetic"}, "notes_on_the_results": {"notes": ["Within 1.5 eV of the Fermi level the density of states, per eV and atom and averaged over about 0.1 eV, is highest (1.87) at +0.80 eV. It stays above half of that from +0.53 to +1.23 eV. Within 1.5 eV of the Fermi level it is lowest (0.49) at the upper end of that range.", "The remaining notes are on the crystal's structure and ground state.", "DFT often gives a metal weak moments that the real one lacks, so this one's may not be real."]}, "run_times": {"this_property": ["Our DFT code, r²SCAN single point with density of states (16 atoms, 175 k-points, 1,053-point k-mesh for the density of states, spin-polarised): 62 s on 16 vCPUs (AMD EPYC)."]}}